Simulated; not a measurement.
{"formula": "InP", "space_group": "P6_3mc", "property": "band gap under pressure", "method": {"name": "r²SCAN+rVV10, from cells of slightly less and more volume with the shape and atoms relaxed, at 0 K", "program": "dft", "known_error": "In our tests of r²SCAN on nine mostly stiff crystals without moments, the gap's dE/d ln V was on average 1.0 eV from the measured one and its dE/dP 7 meV per GPa, though a soft crystal's error per GPa can be many times that."}, "notes": ["The remaining notes are on the crystal's structure and ground state.", "The gap in r²SCAN+rVV10 is typically 20 to 30% too narrow, by our tests."], "values": {"gap_slope_with_pressure_meV_per_GPa": 83.1, "gap_slope_with_log_volume_eV": -5.86, "least_direct_gap_slope_with_log_volume_eV": -5.86, "hydrostatic_bulk_modulus_GPa": 70.4}, "measured": ["Measured on InP (F-43m): bulk modulus 71 GPa (from measured elastic constants).", "Measured on InP (zincblende, F-43m): bulk modulus 71.1 GPa (single crystal, 300 K, from measured elastic constants, ultrasonic wave velocities).", "Measured on InP (cubic, F-43m): bulk modulus 71 GPa.", "Measured on InP (F-43m): pressure slope of the gap 91 meV/GPa (direct).", "Measured on InP (phase not stated): pressure slope of the gap 83.2 meV/GPa (10 K, direct gap, linear term of quadratic fit, photoluminescence).", "Measured on InP (F-43m): pressure slope of the gap 91 meV/GPa."], "structure": {"cell": {"a": 4.154, "c": 6.821}, "sites": [["In", "2b", "1/3", "2/3", 0], ["P", "2b", "1/3", "2/3", 0.3744]], "relaxed_in": "r²SCAN+rVV10", "starting_structure": "a calculated one from the Open Quantum Materials Database"}, "ground_state": {"method": "r²SCAN+rVV10", "program": "dft", "energy_above_hull_meV_per_atom": 0, "band_gap_eV": 1.13, "magnetic_order": "none"}, "notes_on_the_results": {"notes": ["With 2% less and more volume (steps of 0.02 in ln V), and the shape and atoms relaxed, the pressure changes by +1.47 and −1.35 GPa, which is a bulk modulus of 70.4 GPa. Each 1% of volume changes a by 0.34% and c by 0.32%.", "The r²SCAN+rVV10 gap changes by +117 meV when squeezed and by −117 meV when stretched, so dE/d ln V is −5.86 eV and dE/dP is 83.1 meV per GPa.", "The gap stays direct, so the least direct gap has nearly the same slope."]}, "run_times": {"this_property": ["r²SCAN+rVV10 relaxation in a fixed cell, 5 runs (4 atoms, 486 k-points): from 7 s (1 step) to 33 s (3 steps) on 4 vCPUs, summing to 1.7 min.", "r²SCAN+rVV10 single point with band energies, 3 runs (4 atoms, 144 k-points, bands at 48 k-points): 7 to 8 s each on 4 vCPUs, summing to 23 s.", "Together these used 8.3 vCPU-minutes."]}}